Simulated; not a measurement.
{"formula": "MgPdIn4", "space_group": "I4/mcm", "property": "Bader charges", "method": {"name": "r²SCAN, with Bader's analysis of the density", "program": "our DFT code", "known_error": "In our tests on over 100 crystals, our DFT code's and VASP's mean charges of an element differed by 0.01 e in the median, and by about 0.3 e at most, in perchlorates, where our DFT code's match a calculation with all the electrons."}, "notes": ["A Bader charge is not an oxidation state: in a salt it's usually smaller, and in an alloy it also counts how the atoms share the space.", "Our own script averages the atoms' charges, and gives any maximum of the density on a bond between two like atoms of a non-metal or metalloid to those atoms.", "Electrons between the atoms, as in an electride, count as an atom's unless the density has a maximum there."], "caution": "The crystal's structure or ground state is in some doubt; see the notes after the results.", "values": {"mean_charges_e": {"Mg": 1.52, "Pd": -1.27, "In": -0.06}, "mean_basin_volumes_Å3": {"Mg": 6.9, "Pd": 23.7, "In": 25.7}}, "structure": {"cell": {"a": 6.951, "c": 11.049}, "sites": [["Mg", "4c", 0, 0, 0], ["Pd", "4a", 0, 0, 0.25], ["In", "16l", 0.1549, 0.6549, 0.1402]], "relaxed_in": "r²SCAN", "starting_structure": "a calculated one from the Alexandria database"}, "ground_state": {"method": "r²SCAN", "program": "our DFT code", "energy_above_hull_meV_per_atom": 0, "magnetic_order": "none"}, "notes_on_the_results": {"notes": ["The remaining notes are on the crystal's structure and ground state.", "Learned potentials relaxed some other structures of this formula and put them higher, and DFT didn't calculate them, so one may still be lower."]}, "run_times": {"this_property": ["Our DFT code, r²SCAN single point with Bader charges (12 atoms, 7×7×7 k-mesh): 29 s on 4 vCPUs (AMD EPYC)."]}}